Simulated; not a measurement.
{"formula": "Zn2OS", "space_group": "I-42d", "property": "point defect", "of": {"defect": "N on S's site"}, "method": {"name": "HSE06 supercell at one k-point, with the atoms held where r²SCAN left them after a search in PBEsol, and corrected for its size", "program": "VASP 6.6.1, with our DFT code for the band gap and the permittivities, and pydefect 0.10.1 for the correction"}, "notes": ["Charges from +3 to −1 were calculated, in a supercell of 64 atoms whose images lie 9.9 Å apart. There, at one mean-value k-point, away from Γ, VASP relaxed 18 defect structures with PBEsol, and then, with r²SCAN, the best at each charge that the defect held. A relaxation stops, often at its first step in the second functional, once it is predicted to gain under 4 meV more in the first or 8 meV in the second, and that gain is counted. One that runs out of steps may have up to 50 meV left. The size correction (after Kumagai and Oba) uses a static permittivity of 9.4 to 9.7 by axis.", "VASP then ran HSE06 on six of the defect's structures and on the perfect cell, with the atoms held. Those are the states that were stable in r²SCAN or might become so, and the hybrid hasn't tested any other charge. The valence-band top is the perfect cell's highest level, moved by r²SCAN's step from its k-point to the true top, and the gap of 2.6 eV is HSE06's by our DFT code.", "Only the nearest neighbours are listed, so longer bonds may be left out.", "The remaining notes are on the crystal's structure and ground state.", "The gap of an oxide of Zn, Cd, In or tetravalent Sn in r²SCAN is often half the real one."], "caution": "Some of these results are doubtful; see the notes after them.", "structure": {"cell": {"a": 4.958, "c": 9.901}, "sites": [["Zn", "8d", 0.1943, 0.25, 0.125], ["O", "4a", 0, 0, 0], ["S", "4b", 0, 0, 0.5]], "relaxed_in": "r²SCAN", "starting_structure": "a calculated one from the Open Quantum Materials Database"}, "values": {"host_band_gap_eV": 2.56, "stable_charges": [2, 1, -1], "further_charges_may_be_stable": true, "transition_levels": [{"charges": "+2/+1", "above_valence_band_eV": 0.51, "below_conduction_band_eV": 2.05}, {"charges": "+1/-1", "above_valence_band_eV": 0.88, "below_conduction_band_eV": 1.68}]}, "ground_state": {"method": "r²SCAN", "program": "our DFT code", "energy_above_hull_meV_per_atom": 65, "magnetic_order": "none"}, "notes_on_the_results": {"notes": ["As the Fermi level rises through the gap, the defect's charge goes from +2 to +1, then −1. (+2/+1) lies 0.51 eV above the valence-band top and 2.05 eV below the conduction-band bottom. (+1/−1) lies 0.88 eV above the valence-band top and 1.68 eV below the conduction-band bottom. It takes more than one electron at once, but there the charge 0 lies 0.03 eV higher, so near that a negative U isn't shown.", "Counting from the valence-band top, the study from r²SCAN's energies, in the same gap, has (+2/+1) at 0.55 eV; (+1/0) at 0.62 eV; (0/−1) at 0.97 eV.", "At a charge of −1, it has 4 Zn at 1.96 Å, where S had 4 Zn at 2.32 Å. At a charge of +1, it has 1 S at 1.83 Å and 3 Zn at 2.01 to 2.06 Å, where S had 4 Zn at 2.32 Å (of which 1 Zn is now 3.62 Å away), and lies 1.0 Å off the site, and one S atom has moved 0.8 Å towards the defect's site. At a charge of +2, with one unpaired electron and 73% of the atoms' spin on one N, it has 1 S at 1.68 Å and 2 Zn at 2.01 to 2.03 Å, where S had 4 Zn at 2.32 Å (of which 2 Zn are now 2.88 to 3.69 Å away), and lies 1.0 Å off the site, and one S atom has moved 1.1 Å towards the defect's site.", "At a charge of +3, HSE06 leaves a force of 1.0 eV/Å, net of any in the perfect cell, on an atom of a localised state that misses being stable by 0.17 eV, so that state might gain up to some tenths of an eV by relaxing.", "HSE06 often makes so wide a gap too narrow, by a few tenths of an eV or, in the widest, by over 2 eV, so levels may lie further from one edge or both than is given, and one just inside the true gap may be missed."], "on_the_method": {"known_error": "Only two deep acceptors' levels were checked, which were 0.06 and 0.13 eV deeper than measured."}}, "run_times": {"this_property": ["Our DFT code, r²SCAN single point (8 atoms, 75 k-points): 6 s on 4 vCPUs (Intel Xeon).", "Our DFT code, HSE06 single point with band energies (8 atoms, 75 k-points, bands at 1 k-point): 17 s on 16 vCPUs (AMD EPYC).", "Our DFT code, r²SCAN single point with band energies (8 atoms, 147 k-points, bands at 4 k-points): 8 s on 4 vCPUs (AMD EPYC).", "Our DFT code, r²SCAN DFPT Γ-point phonons, permittivity and Born charges with their ground state (8 atoms, 128 k-points, 432-point k-mesh for the density and further k-points of its own for the field's response): 28 s on 16 vCPUs (AMD EPYC).", "pydefect, finite-size charge corrections, 27 runs: 2 to 3 s each on 4 vCPUs, summing to 63 s.", "Its runs, timed or not, include those on the perfect crystal, and the semilocal search for the defect's structures."]}}